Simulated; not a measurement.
{"formula": "CoMnTe", "space_group": "Cmcm", "property": "relaxed structure and formation energy", "method": {"name": "r²SCAN+rVV10", "program": "dft", "known_error": "On layered crystals in our tests, it missed measured formation enthalpies by 0.08 eV per atom and volumes by 1.9% on average. Its competing phases and elements may have used any of our builds. Put on one zero, their energies agreed within 0.13 meV per atom in nine of ten, but about one magnetic run in fifty ended in another state."}, "notes": ["DFT took every step of the relaxation. No distortion of lower symmetry was looked for, except any that an order of spins or orbitals brings, so the crystal may be unstable against one.", "The values with spin–orbit coupling rest on a further run, with no atom moved and the spins started along c. All the others leave it out.", "The hull is built from a list of measured and predicted phases of these elements, in the same method. Most of those were relaxed by a learned potential and then loosely by DFT, which in a few left the potential's cell as it was.", "In our tests the cohesive energies of 22 transition metals missed by 0.4 eV per atom on average, and a compound carries its elements' errors in proportion.", "The states at the Fermi level are averaged over about 0.1 eV.", "r²SCAN+rVV10 can give a metal moments that are too large, or that the real one lacks, and can choose the wrong order.", "r²SCAN's large moments on Mn made several metals' volumes over 5% too large in our tests."], "caution": "Some of these results are doubtful; see the notes after them.", "structure": {"cell": {"a": 3.492, "b": 17.252, "c": 3.789}, "sites": [["Co", "4c", 0, 0.048, 0.25], ["Mn", "4c", 0, 0.4442, 0.25], ["Te", "4c", 0, 0.6616, 0.25]], "relaxed_in": "r²SCAN+rVV10", "before_relaxation": {"source": "a calculated one from the Alexandria database", "space_group": "Cmcm", "cell": {"a": 3.612, "b": 17.236, "c": 3.688}, "sites": [["Co", "4c", 0, 0.0441, 0.25], ["Mn", "4c", 0, 0.4597, 0.25], ["Te", "4c", 0, 0.6485, 0.25]]}}, "values": {"formation_energy_eV_per_atom": -0.074, "energy_above_hull_meV_per_atom": 305, "cohesive_energy_eV_per_atom": 3.73, "band_gap_eV": 0.0, "states_at_fermi_level_per_eV_per_atom": 0.59, "unenhanced_sommerfeld_coefficient_mJ_per_K2_per_mol_of_atoms": 1.38, "density_g_per_cm3": 7.03, "volume_Å3_per_atom": 19.02, "magnetic_order": "antiferromagnetic", "kind_of_order_is_decided_in_this_method": false, "net_moment_μB_per_formula_unit": 0.0, "formation_energy_with_spin_orbit_eV_per_atom": -0.071, "band_gap_with_spin_orbit_eV": 0.0, "states_at_fermi_level_with_spin_orbit_per_eV_per_atom": 0.61, "dimensions_of_bonding": 2, "is_polar": false, "nearest_neighbours_Å": {"Co–Mn": 2.5, "Co–Te": 2.63}, "neighbours": {"Co": "6 Mn (2 at 2.50 and 4 at 2.58 Å), 2 Co at 2.52 Å and 2 Te at 2.63 Å", "Mn": "6 Co (2 at 2.50 and 4 at 2.58 Å), 2 Te at 2.63 Å and 2 Mn at 2.70 Å", "Te": "2 Co at 2.63 Å and 2 Mn at 2.63 Å"}, "lowest_mixture_of_other_formulas": [{"formula": "MnTe", "space_group": "P4/nmm", "share_of_atoms": 0.667, "formation_energy_eV_per_atom": -0.568, "structure_is_from": "our own calculations"}, {"formula": "Co", "share_of_atoms": 0.333}], "energy_above_that_mixture_meV_per_atom": 305, "lower_form_from_a_second_start": {"space_group": "Cmcm", "cell": {"a": 3.179, "b": 17.831, "c": 4.126}, "sites": [["Co", "4c", 0, 0.0557, 0.25], ["Mn", "4c", 0, 0.4438, 0.25], ["Te", "4c", 0, 0.6663, 0.25]]}}, "notes_on_the_results": {"notes": ["A second start reached a lower form with another magnetic state, so the kind of order isn't decided.", "The strongest bonds, judged by their lengths, form layers, and the shortest contact between those is Te–Te at 3.99 Å.", "Started from a learned potential's guess instead, DFT relaxes the crystal into another form, with space group Cmcm and 19.49 Å³ per atom, which is 38 meV per atom lower. That form is ferromagnetic, with moments of up to 3.79 μB within atomic spheres.", "Neighbours in that form: Co has 2 Te at 2.53 Å, 6 Mn (2 at 2.55 and 4 at 2.60 Å) and 2 Co at 2.86 Å. Mn has 6 Co (2 at 2.55 and 4 at 2.60 Å), 2 Te at 2.85 Å and 4 Mn (2 at 2.88 and 2 at 3.18 Å). Te has 2 Co at 2.53 Å (78° apart), 2 Mn at 2.85 Å and 2 Te at 3.18 Å.", "In that form the strongest bonds, judged by their lengths, form layers, and the shortest contact between those is Te–Te at 3.96 Å.", "The other values and the later notes are of the crystal, and not of that form.", "The formation energy is relative to ferromagnetic fcc Co (lower in r²SCAN+rVV10 than its usual form), antiferromagnetic δ-Mn (lower in r²SCAN+rVV10 than its usual form) and trigonal Te.", "Another structure of this formula, one from the Materials Project in space group F-43m, lies 90 meV per atom below the crystal. That structure has a formation energy of −0.164 eV per atom and 16.4 Å³ per atom, and is listed with 3 atoms in its primitive cell. On its own mesh of k-points, that structure's gap is zero in r²SCAN+rVV10 (a full calculation may find another magnetic order, and a gap that differs by about 1 eV).", "The MnTe in the mixture lies 12 meV per atom below its usual form, which is in space group P6_3/mmc (COD 1537607)."]}, "run_times": {"relaxation_and_ground_state": ["The learned potential PET-OMat, first guess at the structure, which DFT may not use (6 atoms): 7 s on 4 vCPUs (Intel Xeon).", "r²SCAN+rVV10 single point, 22 runs (6 atoms, spin-polarised): from 17 s to 56 s (both of those: 432 k-points, light settings) on 4 vCPUs (Intel Xeon), summing to 11 min.", "r²SCAN+rVV10 single point, 35 runs (spin-polarised, light settings): from 7 s (12 atoms, 192 k-points) to 75 s (24 atoms, 120 k-points) on 16 vCPUs, summing to 13 min.", "r²SCAN+rVV10 relaxation, 22 runs (spin-polarised): from 11 s (6 atoms, 360 k-points, 6 steps) to 2.0 min (12 atoms, 360 k-points, 6 steps) on 16 vCPUs, summing to 17 min.", "r²SCAN+rVV10 single point with band energies (12 atoms, 400 k-points, bands at 206 k-points, spin-polarised): 52 s on 16 vCPUs (Intel Xeon).", "r²SCAN+rVV10 single point with density of states (12 atoms, 98 k-points, 784-point k-mesh for the density of states, spin-polarised): 31 s on 16 vCPUs (Intel Xeon).", "r²SCAN+rVV10+SOC single point with density of states (12 atoms, 98 k-points, 784-point k-mesh for the density of states): 2.1 min on 16 vCPUs (Intel Xeon).", "Together these used 9.7 vCPU-hours."]}}